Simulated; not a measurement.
{"formula": "LuPt2B", "space_group": "P6_222", "property": "orbital make-up of the electronic states", "method": {"name": "r²SCAN, with Löwdin's projections of the states", "program": "our DFT code", "known_error": "In our tests on 61 crystals, our DFT code and VASP agreed within 0.05 eV on a centre and 1 point on a share nine times in ten, but another choice of orbitals often changes a share by 10 to 60% of itself, and typically moves a centre by 0.1 eV, or by 0.3 for an early metal's d and 0.7 for a metal's p."}, "notes": ["Our DFT code projects the states on free atoms' orbitals, made orthogonal by Löwdin's method, and our own script averages over energy, so counts and shares are approximate.", "A shell's centre is the mean energy of the middle 80% of its filled states, over all its element's atoms, and its marks are the means around their 10% and 90% points. Its count includes its share of the bonds, so a formally empty shell has one too.", "Energies are from the Fermi level, and states are counted down to −12 eV, or −17 for Lu 5d and B 2p. A shell may have gaps between its marks, so its centre is a mean and needn't be a level. Weight in a distant band can pull a mark far out, and the centre too.", "Densities of states are of both spins, and are converged to about 5%, except beside narrow peaks and in dips. Those at the Fermi level are averaged over about 0.1 eV, so beside a steep edge they take in its tail.", "The rest of the states lies in shells that aren't named, such as most elements' outer s, or in no orbital, as between the atoms. Most metals' empty p shells aren't projected on, so their neighbours' counts and shares take in part of that weight.", "The d shell of Lu is wide enough to take in part of the neighbours' states, so its weight in the filled states and at the Fermi level can be too high.", "r²SCAN puts Lu's filled 4f levels too high, so their centre is too shallow.", "These states are calculated without spin–orbit coupling, which would split Lu 4f and Pt 5d."], "values": {"filled_shells": {"Lu 5d": {"electrons_per_atom": 2.1, "centre_eV": -3.38, "lower_mark_eV": -7.6, "upper_mark_eV": -0.6}, "Lu 4f": {"electrons_per_atom": 14.0, "centre_eV": -5.05, "lower_mark_eV": -5.1, "upper_mark_eV": -4.9}, "Pt 5d": {"electrons_per_atom": 8.8, "centre_eV": -4.1, "lower_mark_eV": -6.4, "upper_mark_eV": -2.1}, "B 2p": {"electrons_per_atom": 2.6, "centre_eV": -4.86, "lower_mark_eV": -7.2, "upper_mark_eV": -1.0}}, "states_at_the_fermi_level_per_eV_per_atom": 0.19, "mean_states_per_eV_per_atom_in_ranges_from_the_fermi_level": {"−1.5 to 0 eV": 0.34, "−0.3 to 0 eV": 0.22, "0 to 0.3 eV": 0.096, "0 to 1.5 eV": 0.28}, "shares_at_the_fermi_level_percent": {"Lu 5d": 50, "Pt 5d": 20, "B 2p": 14, "the rest": 17}, "states_at_the_fermi_level_per_eV_per_atom_of_its_element": {"Lu 5d": 0.38, "Lu 4f": 0.0, "Pt 5d": 0.075, "B 2p": 0.1}}, "structure": {"cell": {"a": 5.248, "c": 7.929}, "sites": [["Lu", "3c", 0.5, 0, 0], ["Pt", "6i", 0.1521, 0.3042, 0], ["B", "3d", 0.5, 0, 0.5]], "relaxed_in": "r²SCAN", "starting_structure": "a calculated one from the Materials Project"}, "ground_state": {"method": "r²SCAN", "program": "our DFT code", "energy_above_hull_meV_per_atom": 0, "magnetic_order": "none"}, "notes_on_the_results": {"notes": ["Within 1.5 eV of the Fermi level the density of states, per eV and atom and averaged over about 0.1 eV, is highest (0.61) at −0.95 eV. Within 1.5 eV of the Fermi level it is lowest (0.082) at +0.15 eV."]}, "run_times": {"this_property": ["Our DFT code, r²SCAN single point with density of states (12 atoms, 320 k-points, 2,025-point k-mesh for the density of states): 37 s on 16 vCPUs (AMD EPYC)."]}}